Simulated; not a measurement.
{"material": "amorphous SiO₂/largely crystalline HfO₂ with an oxide layer of 75% Zr and 25% Ca", "family": "dipole layers between amorphous silica and largely crystalline hafnia", "design": {"dopant": "Zr", "codopant": "Ca", "share": 25}, "added_cations_1e14_per_cm2": {"Ca": 1.81, "Zr": 5.44}, "method": "Learned potentials made this structure. NEP89 quenched the two films, and PET-MAD relaxed them, and then, with every mass set to 25 u, melted the middle of the stack at 5000 K, held it at 3200 K for 4.5 ps, cooled it to 1400 K in 9 ps and then to 100 K, and relaxed it. r²SCAN at 500 eV (PAW, Γ point, dipole correction) then relaxed it for up to 12 steps, towards 0.12 eV/Å. Atoms tagged 0 stayed where the potentials put them, and those tagged 2 moved as one body. The undoped stacks' and crystalline oxides' values were calculated beforehand in the DFT code, with the same PAW files. A threshold shift is the vacuum step of a blank, which is the same stack with a layer of HfO₂, less this stack's.", "check_against_measurements": "This method missed its check: for six elements, differences between mean shifts were 0.32 V off, where 0.25 was allowed and predicting no change gives 0.44. That supports a large change's direction, and not its size. The other quantities are unchecked. No measured shift was compared for Ca. No measured shift was compared for Zr.", "limits": "There is no silicon channel, gate metal or fixed charge, and the layer was put at the interface by hand. The potentials have no explicit long-range electrostatics. PET-MAD's energies favour large dipoles more than r²SCAN's do, so it probably exaggerates differences between layers. The slab's free faces can set its gap. The melt's height is fixed by an assumed volume for each oxide, which the added thickness mostly repeats.", "note": "This is one small glass. Its step scatters from glass to glass by 0.6 to 1.2 V, depending on the layer, so only the mean of many is a prediction. A state's shares are as the DFT code divides it among the atoms, and another division would give other shares.", "zero_of_the_shifts": "The blank only adds HfO₂ to HfO₂, which should shift nothing, yet its vacuum step lies 0.26 ± 0.05 V from that of the stack with no layer, for an unknown cause. So the zero of these shifts is unsure by about that much, and those from the blank were mostly more negative than the measured ones.", "threshold_shift_of_all_cells_V": {"mean": -0.308, "standard_error": 0.065, "cells": 126, "mean_from_the_stack_with_no_layer": -0.053}, "r2SCAN": {"vacuum_step_hafnia_less_silica_eV": -0.308, "slab_gap_eV": 3.906, "highest_filled_state_shares": {"O": 0.96, "Si": 0.0, "Hf": 0.04, "Zr": 0.0, "Ca": 0.0}, "lowest_empty_state_shares": {"O": 0.35, "Si": 0.01, "Hf": 0.15, "Zr": 0.47, "Ca": 0.02}, "threshold_shift_V": -0.746, "largest_force_left_eV_per_angstrom": 0.932, "dopants": {"Ca": {"effective_coordination_number": 3.99, "oxygen_bond_angstrom": 2.284, "share_of_its_oxygens_on_Si": 0.44, "share_of_its_oxygens_on_Hf": 0.44}, "Zr": {"effective_coordination_number": 5.13, "oxygen_bond_angstrom": 2.066, "share_of_its_oxygens_on_Si": 0.17, "share_of_its_oxygens_on_Hf": 0.75}}, "Si_O_Si_bridges": 45, "oxygens_on_one_Si": 6, "O_O_bonds": 0}, "structure_from_the_learned_potentials": {"cell_angstrom": [10.5, 10.5, 29.0], "elements": "O Si O O O Si Si Si Si O O Si O O Si O O Si O O O Si O O O O O Si Si Si O O O O O Si O Si O Si O O O Si Si O O O Si Si O O Si O Si O O O O O O Si O O Si O O O O O O Si Hf O O Hf O Hf O Hf O O Hf O Hf O O O O O Hf Hf Hf O O Hf O O O Hf O Hf O Hf O O O O Hf Hf Hf Hf O Hf O O O Hf O O O O O Hf O Hf O O O O Hf O O O O Hf O O O O O Hf O O O O O Zr O Ca Zr Zr Ca Zr O O O O O O O O O O Zr Zr", "tags": "0001011010000111101011011110001101000101110000011001111010000110010101112222112111222211111122212211222211112211122221122121221111122111212222111111111111111111111111", "positions_angstrom": [[9.705, 2.914, 5.181], [5.353, 4.503, 6.592], [2.316, 9.972, 5.706], [6.108, 3.727, 10.515], [0.91, 6.389, 7.522], [9.063, 6.174, 11.806], [6.67, 9.761, 10.725], [0.956, 6.766, 5.922], [1.407, 7.098, 11.518], [6.154, 0.969, 7.788], [7.594, 1.298, 5.619], [10.492, 2.656, 8.332], [0.578, 3.699, 7.236], [7.524, 8.673, 9.921], [4.938, 2.641, 10.926], [1.424, 7.207, 9.917], [2.111, 10.204, 10.256], [9.18, 1.547, 5.958], [5.317, 9.97, 9.904], [6.654, 5.392, 6.213], [1.01, 3.697, 11.581], [2.232, 10.005, 11.882], [1.204, 1.643, 8.709], [9.252, 9.962, 12.409], [7.856, 6.789, 12.731], [5.495, 1.797, 12.104], [9.507, 1.978, 11.781], [7.882, 5.614, 7.218], [3.874, 9.891, 6.242], [2.011, 6.292, 8.707], [0.016, 6.72, 12.254], [6.34, 6.272, 9.839], [5.508, 2.968, 6.075], [2.397, 5.792, 11.9], [10.183, 0.298, 5.608], [0.75, 9.684, 6.171], [4.953, 0.424, 5.54], [7.649, 7.172, 9.46], [9.308, 1.839, 7.556], [2.331, 4.375, 10.961], [10.047, 0.056, 9.939], [3.594, 3.512, 11.308], [0.666, 5.363, 5.099], [6.073, 1.426, 6.222], [3.725, 6.947, 6.405], [9.153, 5.271, 6.374], [5.13, 4.514, 8.213], [2.217, 4.837, 9.417], [9.954, 3.402, 11.228], [10.303, 4.247, 5.915], [4.221, 5.457, 5.947], [9.88, 3.406, 9.618], [0.965, 0.092, 9.157], [7.594, 0.578, 10.744], [6.299, 4.723, 9.303], [3.804, 10.355, 7.807], [1.214, 0.414, 12.763], [2.442, 7.147, 5.469], [4.506, 8.368, 6.168], [0.769, 9.697, 7.805], [0.193, 8.203, 5.706], [7.077, 8.128, 13.349], [6.472, 9.197, 12.261], [7.91, 7.113, 7.869], [4.909, 0.551, 8.756], [2.001, 8.403, 12.149], [7.689, 4.542, 8.439], [4.444, 1.862, 9.566], [3.37, 6.848, 8.001], [3.574, 10.292, 12.742], [8.919, 6.562, 10.258], [9.154, 0.496, 11.2], [0.948, 6.566, 23.462], [0.939, 2.564, 21.894], [0.947, 5.089, 22.078], [4.445, 1.312, 23.474], [0.887, 1.323, 15.1], [6.195, 5.151, 17.784], [2.697, 5.415, 23.894], [1.096, 4.902, 19.741], [4.52, 4.684, 13.77], [0.964, 9.238, 14.71], [6.195, 3.975, 22.368], [6.197, 0.163, 23.901], [0.944, 1.308, 23.474], [7.943, 10.342, 22.08], [4.335, 1.441, 14.906], [2.701, 9.041, 20.265], [8.192, 9.048, 18.271], [0.897, 4.386, 17.844], [4.425, 2.768, 19.752], [6.444, 10.187, 18.476], [7.946, 6.564, 23.465], [4.442, 7.812, 21.887], [0.945, 10.344, 22.073], [8.14, 2.842, 19.781], [2.694, 2.605, 23.849], [7.941, 2.565, 21.889], [2.829, 2.06, 17.092], [2.664, 0.393, 14.471], [6.198, 7.855, 23.842], [7.945, 1.313, 23.472], [4.446, 10.34, 22.086], [2.695, 3.973, 22.372], [4.729, 3.744, 18.02], [10.229, 7.165, 16.313], [3.286, 9.462, 15.706], [9.853, 1.816, 17.593], [6.195, 9.227, 22.37], [9.694, 9.229, 22.359], [1.556, 8.268, 16.258], [4.885, 2.145, 16.691], [6.653, 1.072, 16.823], [4.446, 6.56, 23.469], [2.689, 7.858, 23.839], [9.688, 2.609, 23.85], [7.941, 7.815, 21.88], [0.991, 8.112, 19.753], [7.785, 6.312, 16.835], [9.696, 5.42, 23.892], [4.445, 5.088, 22.079], [6.25, 3.526, 20.21], [9.696, 7.86, 23.829], [4.191, 7.649, 19.687], [4.442, 2.561, 21.889], [2.694, 9.226, 22.365], [5.87, 7.542, 14.232], [7.991, 4.009, 18.133], [0.907, 9.193, 17.982], [4.904, 1.158, 18.695], [9.712, 10.371, 18.327], [9.697, 0.165, 23.89], [6.196, 5.413, 23.893], [10.018, 9.432, 20.169], [8.42, 1.448, 14.59], [8.216, 2.434, 16.28], [2.691, 0.163, 23.893], [2.702, 3.703, 20.204], [7.945, 5.092, 22.077], [0.948, 7.814, 21.876], [6.192, 2.606, 23.843], [9.694, 3.977, 22.373], [2.38, 6.456, 19.884], [9.8, 3.857, 20.253], [3.512, 7.868, 17.752], [2.739, 6.916, 15.236], [9.443, 9.954, 16.295], [9.64, 5.471, 17.262], [10.356, 6.441, 19.084], [6.431, 5.213, 14.454], [9.947, 0.043, 14.234], [8.213, 8.306, 16.391], [6.201, 0.769, 13.75], [1.133, 2.795, 16.49], [6.454, 3.475, 15.963], [5.676, 9.105, 19.929], [5.56, 6.275, 19.206], [8.055, 8.901, 14.393], [7.973, 0.93, 19.254], [1.861, 3.963, 15.046], [5.199, 5.949, 16.288], [9.551, 3.962, 15.912], [9.028, 4.554, 11.929], [6.181, 8.892, 16.8], [4.609, 7.831, 16.03], [2.82, 5.288, 14.067]]}, "structure_after_r2SCAN": {"cell_angstrom": [10.5, 10.5, 29.0], "elements": "O Si O O O Si Si Si Si O O Si O O Si O O Si O O O Si O O O O O Si Si Si O O O O O Si O Si O Si O O O Si Si O O O Si Si O O Si O Si O O O O O O Si O O Si O O O O O O Si Hf O O Hf O Hf O Hf O O Hf O Hf O O O O O Hf Hf Hf O O Hf O O O Hf O Hf O Hf O O O O Hf Hf Hf Hf O Hf O O O Hf O O O O O Hf O Hf O O O O Hf O O O O Hf O O O O O Hf O O O O O Zr O Ca Zr Zr Ca Zr O O O O O O O O O O Zr Zr", "tags": "0001011010000111101011011110001101000101110000011001111010000110010101112222112111222211111122212211222211112211122221122121221111122111212222111111111111111111111111", "positions_angstrom": [[9.705, 2.914, 5.181], [5.353, 4.503, 6.592], [2.316, 9.972, 5.706], [6.184, 3.698, 10.5], [0.91, 6.389, 7.522], [9.16, 6.211, 11.78], [6.641, 9.671, 10.73], [0.956, 6.766, 5.922], [1.521, 7.146, 11.518], [6.154, 0.969, 7.788], [7.594, 1.298, 5.619], [10.492, 2.656, 8.332], [0.578, 3.699, 7.236], [7.563, 8.643, 9.926], [5.005, 2.65, 10.979], [1.473, 7.229, 9.912], [2.104, 10.221, 10.262], [9.18, 1.547, 5.958], [5.311, 9.912, 9.874], [6.654, 5.392, 6.213], [1.1, 3.53, 11.524], [2.27, 10.015, 11.904], [1.204, 1.643, 8.709], [9.05, 10.002, 12.414], [7.905, 6.738, 12.683], [5.566, 1.922, 12.232], [9.404, 2.002, 11.719], [7.882, 5.614, 7.218], [3.874, 9.891, 6.242], [2.011, 6.292, 8.707], [0.062, 6.91, 12.172], [6.348, 6.261, 9.844], [5.508, 2.968, 6.075], [2.348, 5.738, 11.948], [10.183, 0.298, 5.608], [0.75, 9.684, 6.171], [4.953, 0.424, 5.54], [7.67, 7.142, 9.463], [9.308, 1.839, 7.556], [2.365, 4.354, 10.968], [10.021, 0.062, 9.937], [3.69, 3.588, 11.285], [0.666, 5.363, 5.099], [6.073, 1.426, 6.222], [3.725, 6.947, 6.405], [9.153, 5.271, 6.374], [5.13, 4.514, 8.213], [2.212, 4.845, 9.434], [10.017, 3.386, 11.211], [10.303, 4.247, 5.915], [4.221, 5.457, 5.947], [9.9, 3.437, 9.605], [0.956, 0.09, 9.169], [7.506, 0.544, 10.757], [6.304, 4.714, 9.301], [3.804, 10.355, 7.807], [1.043, 0.184, 12.704], [2.442, 7.147, 5.469], [4.506, 8.368, 6.168], [0.769, 9.697, 7.805], [0.193, 8.203, 5.706], [7.102, 8.016, 13.386], [6.459, 9.066, 12.266], [7.91, 7.113, 7.869], [4.909, 0.551, 8.756], [2.376, 8.358, 12.077], [7.689, 4.542, 8.439], [4.491, 1.827, 9.641], [3.37, 6.848, 8.001], [3.574, 10.555, 12.699], [8.948, 6.504, 10.218], [9.096, 0.499, 11.175], [1.396, 6.186, 23.551], [1.388, 2.184, 21.983], [1.396, 4.709, 22.167], [4.894, 0.932, 23.564], [1.209, 0.79, 15.217], [6.486, 4.863, 17.818], [3.146, 5.036, 23.984], [1.549, 4.509, 19.779], [4.432, 4.618, 13.871], [0.677, 8.454, 14.275], [6.644, 3.595, 22.457], [6.646, -0.216, 23.99], [1.393, 0.929, 23.563], [8.392, 9.963, 22.169], [5.189, 0.771, 15.002], [3.133, 8.67, 20.372], [8.513, 8.699, 18.263], [1.281, 3.919, 17.913], [4.865, 2.381, 19.849], [6.772, 9.808, 18.553], [8.395, 6.185, 23.554], [4.891, 7.433, 21.976], [1.394, 9.964, 22.162], [8.556, 2.45, 19.869], [3.143, 2.226, 23.938], [8.39, 2.186, 21.978], [3.28, 1.787, 16.38], [3.211, 0.425, 14.679], [6.647, 7.475, 23.931], [8.394, 0.934, 23.562], [4.895, 9.96, 22.175], [3.144, 3.594, 22.462], [5.093, 3.366, 18.096], [10.402, 6.71, 16.359], [3.221, 9.196, 15.592], [10.193, 1.401, 17.583], [6.644, 8.847, 22.459], [10.144, 8.85, 22.448], [1.373, 8.13, 16.037], [5.376, 1.813, 16.728], [7.164, 0.864, 17.096], [4.895, 6.18, 23.559], [3.138, 7.478, 23.929], [10.137, 2.23, 23.94], [8.39, 7.435, 21.969], [1.447, 7.75, 19.797], [8.052, 5.974, 16.905], [10.146, 5.04, 23.981], [4.894, 4.709, 22.168], [6.678, 3.104, 20.305], [10.145, 7.481, 23.919], [4.688, 7.305, 19.872], [4.891, 2.182, 21.978], [3.143, 8.846, 22.454], [5.942, 7.359, 14.278], [8.325, 3.677, 18.21], [1.267, 8.781, 18.024], [5.174, 0.786, 18.69], [10.063, 9.954, 18.403], [10.146, -0.214, 23.979], [6.645, 5.034, 23.982], [10.436, 9.046, 20.226], [8.795, 1.203, 14.711], [8.567, 2.168, 16.376], [3.14, -0.216, 23.982], [3.153, 3.329, 20.278], [8.394, 4.713, 22.166], [1.397, 7.435, 21.965], [6.641, 2.226, 23.933], [10.143, 3.597, 22.463], [2.838, 6.099, 19.835], [10.228, 3.475, 20.311], [4.306, 7.933, 18.012], [2.78, 6.67, 15.572], [9.967, 9.387, 16.326], [9.92, 5.108, 17.459], [10.785, 6.042, 19.155], [6.405, 5.022, 14.482], [10.203, -0.318, 14.134], [8.441, 7.965, 16.374], [6.873, 0.76, 13.483], [1.337, 2.494, 16.36], [6.759, 3.214, 15.969], [6.205, 8.77, 20.131], [5.961, 5.858, 19.356], [8.14, 8.726, 14.42], [8.368, 0.528, 19.397], [1.846, 3.678, 14.836], [5.416, 5.776, 16.415], [9.953, 3.638, 16.035], [9.238, 4.6, 11.969], [6.513, 8.685, 16.771], [4.73, 7.661, 16.16], [2.746, 5.23, 14.16]]}, "run_times": ["melt and quench of 2 cells with the learned potential PET-MAD, 64 runs (166 atoms): 1,982 to 6,646 s each on 4 vCPUs (AMD EPYC, Intel Xeon).", "r²SCAN relaxation, 126 runs (166 atoms): 110 to 870 s each on 16 vCPUs (AMD EPYC, Intel Xeon).", "HSE06 single point, 4 runs (166 atoms): 451 to 991 s each on 16 vCPUs (AMD EPYC, Intel Xeon)."]}